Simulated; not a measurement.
{"formula": "Cr2AlC", "space_group": "P6_3/mmc", "property": "sound speeds, the Debye temperature, and rough estimates of the thermal conductivity", "method": {"name": "Christoffel's equation for sound, starting from the crystal as relaxed in vdW-DF3-opt2", "program": "VASP 6.6.1", "run_in": "vdW-DF3-opt2", "by_quantity": ["Debye temperature, longitudinal speed of sound, transverse speed of sound: vdW-DF3-opt2, from the elastic constants"], "in_general": "The elastic constants, from strained cells in the ground state's own method, give the speeds and the Debye temperature. Cahill's model gives the conductivity of a glass, and Slack's formula a rough one for the crystal, with no scattering calculated and the anharmonicity guessed from Poisson's ratio. In our test on 51 measured crystals, with r²SCAN's elastic constants, Slack's was typically off by a factor of 2.6, either way. The ground state's own program gives the stresses. Our own scripts fit the elastic constants to them, and apply the published formulas."}, "values": {"longitudinal_sound_speed_of_a_polycrystal_in_km/s": 8.2, "shear_sound_speed_of_a_polycrystal_in_km/s": 5.01, "Debye_mean_of_the_sound_speeds_in_km/s": 5.53, "highest_sound_speed_in_any_direction_in_km/s": 8.27, "lowest_sound_speed_in_any_direction_in_km/s": 4.82, "acoustic_impedance_of_a_polycrystal_in_MRayl": 44.4, "Debye_temperature_from_the_elastic_constants_in_K": 741, "least_lattice_thermal_conductivity_at_300_K_by_Cahill's_model_in_W/(m_K)": 1.5, "lattice_thermal_conductivity_at_300_K_by_Slack's_formula_in_W/(m_K)": null}, "structure": {"cell": {"a": 2.83, "c": 12.632}, "sites": [["Cr", "4f", "1/3", "2/3", 0.5849], ["Al", "2c", "1/3", "2/3", 0.25], ["C", "2a", 0, 0, 0]], "relaxed_in": "vdW-DF3-opt2", "starting_structure": "a calculated one from the Materials Project"}, "notes_on_the_results": {"notes": ["Sound, from the elastic constants by VASP's vdW-DF3-opt2: in a polycrystal 8.20 km/s lengthwise and 5.01 in shear, from a bulk modulus of 183 GPa, a shear modulus of 136 GPa and a density of 5.42 g/cm³. Its acoustic impedance is 44.4 MRayl.", "The three waves' speeds in km/s are 8.13, 5.14 and 5.04 along a; 8.13, 5.04 and 5.04 along c. Over all directions they range from 4.82 to 8.27.", "Debye temperature: 741 K, from a mean speed of 5.53 km/s, which is over the single crystal's directions and weights the slowest waves most.", "Cahill's model gives 1.50 W/(m K) at 300 K for the conductivity that its lattice would have as a glass, which is roughly the least that it could have.", "In vdW-DF3-opt2 it is a metal, whose electrons carry and scatter heat, so Slack's estimate is left out."]}, "run_times": {"this_calculation": ["The learned potential PET-OMat, finite-difference Hessian to precondition DFT's relaxation, 7 runs (16 atoms): 10 to 11 s each on 4 vCPUs (Intel Xeon), summing to 72 s.", "VASP, vdW-DF3-opt2 relaxation in a fixed cell for the elastic constants, 7 runs (16 atoms, 1,200 k-points, spin-polarised): from 20 min (2 steps) to 1.9 h (3 steps) on 32 vCPUs, summing to 7.8 h.", "Together these used 250 vCPU-hours."]}}